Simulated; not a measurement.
{"formula": "LiAlF4", "space_group": "C2/c", "property": "relaxed structure and formation energy", "method": {"name": "r²SCAN", "program": "dft", "known_error": "On oxides and halides in our tests, it missed measured formation enthalpies by 0.07 eV per atom and volumes by 1% on average. Its competing phases and elements may have used any of our builds. Put on one zero, their energies agreed within 0.13 meV per atom in nine of ten, but about one magnetic run in fifty ended in another state."}, "notes": ["The hull is built from a list of measured and predicted phases of these elements, in the same method. Most of those were relaxed by a learned potential and then loosely by DFT, which in a few left the potential's cell as it was.", "A label such as F1 counts that element's sites, in the structure's order.", "The formation energy is relative to bcc Li, fcc Al and F₂ molecules.", "The gap of a halide in r²SCAN is typically 25 to 35% too narrow, by our tests."], "structure": {"cell": {"a": 11.322, "b": 4.822, "c": 5.154, "beta": 89.79}, "sites": [["Li", "4e", 0, -0.0259, 0.25], ["Al", "4c", 0.25, 0.25, 0], ["F", "8f", 0.0991, 0.1448, 1.0121], ["F", "8f", 0.2159, 0.4647, 0.7194]], "relaxed_in": "r²SCAN", "before_relaxation": {"source": "a calculated one from the Alexandria database", "space_group": "C2/c", "cell": {"a": 11.436, "b": 4.937, "c": 5.256, "beta": 91.28}, "sites": [["Li", "4e", 0, 0.0111, 0.25], ["Al", "4c", 0.25, 0.25, 0], ["F", "8f", 0.0986, 0.1506, 0.9987], ["F", "8f", 0.2172, 0.4858, 0.7358]]}}, "values": {"formation_energy_eV_per_atom": -3.638, "energy_above_hull_meV_per_atom": 13, "cohesive_energy_eV_per_atom": 5.09, "band_gap_eV": 8.52, "gap_is_direct": true, "least_direct_gap_eV": 8.52, "density_g_per_cm3": 2.59, "volume_Å3_per_atom": 11.72, "magnetic_order": "none", "dimensions_of_bonding": 3, "is_polar": false, "nearest_neighbours_Å": {"Al–F": 1.78, "Li–F": 1.85}, "neighbours": {"Li": "4 F at 1.85 Å [LiF₄, with angles of 91, 105, 127 and 144°]", "Al": "6 F (2 at 1.78 and 4 at 1.82 Å) [AlF₆ octahedron]", "F1": "1 Al at 1.78 Å and 2 Li at 1.85 Å", "F2": "2 Al at 1.82 Å (151° apart)"}, "shortest_distances_of_other_pairs_Å": {"Li–Li": 2.59, "Li–Al": 3.3, "Al–Al": 3.53}, "lowest_mixture_of_other_formulas": [{"formula": "Li3AlF6", "space_group": "C2/c", "share_of_atoms": 0.556, "formation_energy_eV_per_atom": -3.476, "structure_is_from": "the Materials Project"}, {"formula": "AlF3", "space_group": "R-3c", "share_of_atoms": 0.444, "formation_energy_eV_per_atom": -3.87, "structure_is_from": "the Materials Project"}], "energy_above_that_mixture_meV_per_atom": 13}, "notes_on_the_results": {"notes": ["DFT reaches this structure both by itself and after a learned potential has taken the relaxation's first steps. No distortion of lower symmetry was looked for, except any that an order of spins or orbitals brings, so the crystal may be unstable against one.", "Through its 4 F, Li shares edges with 2 Li, and corners with 4 Al. Through its 6 F, Al shares corners with 4 Li and 4 Al (Al–F–Al 151°).", "Another structure of this formula, one built by analogy with a form of LiInF₄, in space group Pbcn, lies 21 meV per atom above the crystal.", "No moments survive from a start with parallel spins.", "The band gap is direct, at Γ."]}, "run_times": {"relaxation_and_ground_state": ["The learned potential PET-MAD, first guess at the structure, which DFT may not use (12 atoms): 12 s on 4 vCPUs (Intel Xeon).", "r²SCAN single point, 3 runs (12 atoms): from 12 s (72 k-points, spin-polarised) to 16 s (288 k-points) on 4 vCPUs (Intel Xeon), summing to 42 s.", "r²SCAN relaxation, 3 runs (12 atoms): from 15 s (48 k-points, 5 steps) to 21 s (72 k-points, 10 steps) on 4 vCPUs (Intel Xeon), summing to 56 s.", "r²SCAN single point with band energies, 2 runs (12 atoms, 72 k-points): 13 s (bands at 21 k-points) and 17 s (bands at 112 k-points) on 4 vCPUs (Intel Xeon).", "Together these used 9.3 vCPU-minutes."]}}